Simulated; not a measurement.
{"material": "anatase TiO₂ with 1 Pb for Ti and 2 Ta for Ti in 8 formula units, in the lowest arrangement found, stress-free", "wanted": "its permittivity, soft modes and gap, as a capacitor's dielectric", "series": ["anatase TiO₂ with 1 M for Ti and 2 Ta for Ti in 8 formula units, in the lowest arrangement found, stress-free: M changes", "anatase TiO₂ with 1 Pb for Ti in 8 formula units, made neutral, in the lowest arrangement found, stress-free: what makes it neutral changes", "anatase TiO₂ with 1 Pb for Ti and 2 M for Ti in 8 formula units, in the lowest arrangement found, stress-free: M changes", "anatase TiO₂ with n times 1 Pb for Ti and 2 Ta for Ti, in the lowest arrangement found, stress-free: the share changes"], "method": "Plane-wave PAW DFT in VASP 6.6.1 (a patched build, r10 and r13), at 0 K and without spin, in a neutral periodic cell, Ti₅PbTa₂O₁₆. It has a cutoff of 600 eV, mostly the GW potentials, a correction for Pulay stress, and 8 k-points, moved a quarter of a step off Γ. The learned potential PET-MAD relaxed all 6 distinct arrangements of the added and missing atoms. It then searched for distortions from 190 shaken starts, and PBEsol relaxed its lowest 6 minima and went on from the lowest. The arrangements had two searches, of which the second and longer favoured symmetric ones, and replaced the first only if PBEsol put it 3 meV per formula unit lower. Each functional relaxed the atoms and the lattice itself, and went on downhill wherever a vibration at Γ was unstable, alone or with a strain, whose stiffness was taken from the learned potential. So only distortions with this cell's period were tried. PBEsol had put 2 other forms of the anatase cell, with up to 2.6% less volume, within 20 meV per formula unit of its own, so r²SCAN+rVV10 and the LDA then relaxed them too. Since the functionals then had different forms of the anatase cell, r²SCAN+rVV10, PBEsol and the LDA each relaxed another functional's form too. That gave no minimum of this phase over 0.5 meV per formula unit below the one that each functional already had, which may be such a form itself. Each functional's values are for the lowest minimum of this phase that it reached, to within 0.5 meV per formula unit, and any force constants that it takes from PBEsol are for PBEsol's own relaxation of that form or of its start. Force constants are by central differences: along all 69 directions in PBEsol, and along the soft and polar ones (14 in r²SCAN+rVV10 and 28 in the LDA) in the others, with PBEsol's between the rest. Optical permittivities and Born charges are by perturbation theory, which VASP doesn't have for meta-GGAs. So each permittivity that is labelled r²SCAN+rVV10 has that functional's structure and forces, but PBEsol's optical part and Born charges on that structure. For fields of 1 MV/cm, the atoms are relaxed at fixed strain under the field's forces on their zero-field Born charges, with the symmetry that the field leaves. Gaps are on a finer mesh through Γ. A hybrid's is for the r²SCAN+rVV10 structure, as PBEsol's gap there plus the hybrid's change from it on a coarse mesh. The dielectric-dependent hybrid is PBE0 with its share of exact exchange set to 1 over PBEsol's mean optical permittivity there.", "definitions": "Permittivities are relative and at fixed strain, for one domain with classical ions at 0 K, and have no part from moving walls, hopping defects or carriers. a, b and c are the conventional axes of the ideal anatase structure, as this cell deforms them. Where it shears them, values along a, b and c are along the three perpendicular directions that lie nearest to them. A mean is a third of the trace. A numerical range is for every force constant being 0.1 eV/Å² stiffer or softer, and a permittivity is given as over a value where a direction that carries a dipole is too flat to resolve. The permittivity between two fields is the change in electric displacement over the change in field, each applied to the relaxed cell. An axis's soft mode is the lowest transverse vibration that gives at least a tenth of the ions' permittivity along it, or else the one that gives most. Where several give about a tenth, a slight change in the forces can change which that is. A negative frequency is an imaginary one. A polar distortion is one that allows a polarisation which the ions on their ideal sites wouldn't, and may be only a dopant's off-centring. Shifts are from the nearest ideal sites, less the anions' mean shift. Their polarisation has no part from the electrons, and includes that of the atoms that move around a dopant or vacancy, which isn't ferroelectricity. Space groups hold within 0.012 Å, and coordinations are Hoppe's effective ones. A cell's framework is the bonds of the cations on Ti's sites, up to 1.3 times each one's mean length. The cell counts as its phase while it keeps most of the ideal framework's bonds, gains few others, and keeps roughly its shape, so it may be tilted, distorted, or rebuilt around a dopant.", "known_errors": ["Against measurements, where the first method is judged by marks that were set beforehand. In these checks alone, a cell with any polar distortion counts as having a 1/ε of 0, since none of the measured crystals is ferroelectric.", "1/ε of rutile, anatase, SnO₂ and GeO₂ at room temperature, in r²SCAN+rVV10, PBEsol and the LDA: 7 values are off by a mean 27%, 31% and 21%, or with signs −23%, −31% and −19% (mark 20%). That misses.", "1/ε of rutile, titanates and BaZrO₃ under 50 K, in r²SCAN+rVV10, PBEsol and the LDA: 6 values are off by a mean 32%, 49% and 31%, or with signs −27%, −49% and −2.7% (mark 20%). That misses.", "1/ε between undoped oxides or their axes, in r²SCAN+rVV10, PBEsol and the LDA: 20 changes are off by 23%, 24% and 26% of their mean size (mark 50%); the sign is right in 20, 20 and 20 of 20 (mark 80%). That passes. Scored again afterwards, with each polar cell's own permittivity: 20 changes are off by 24%, 26% and 26% of their mean size; the sign is right in 20, 19 and 20 of 20.", "1/ε with doping or alloying, in rutile, perovskites and MgO, where Al in rutile has only a sign, in r²SCAN+rVV10, PBEsol and the LDA: 7 changes are off by 132%, 122% and 136% of their mean size (mark 50%); the sign is right in 8, 5 and 7 of 10 (mark 80%). That misses. Scored again afterwards, with each polar cell's own permittivity: 7 changes are off by 62%, 72% and 63% of their mean size; the sign is right in 8, 6 and 7 of 10.", "SrTiO₃'s permittivity between ±1 MV/cm at room temperature, from a fit that is probably extrapolated, and which of two directions in rutile a field lowers more, in r²SCAN+rVV10, PBEsol and the LDA: 1 value is off by 39%, 54% and 17%, or with signs 39%, 54% and 17% (mark 30%); the sign is right in 1, 1 and 1 of 1 (mark 100%). That misses.", "Undoped oxides' soft modes at room temperature, in r²SCAN+rVV10, PBEsol and the LDA: 11 values are off by a mean 17%, 27% and 15%, or with signs −14%, −27% and −9% (mark 15%). That misses.", "Undoped oxides' lattice constants at room temperature, in r²SCAN+rVV10, PBEsol and the LDA: 12 values are off by a mean 0.2%, 0.3% and 1.2%, or with signs −0.2%, −0.3% and −1.2% (mark 0.5%). That passes.", "Undoped oxides' optical permittivity, which for the first method is PBEsol's on its structure, in r²SCAN+rVV10, PBEsol and the LDA: 7 values are off by a mean 15%, 16% and 15%, or with signs 15%, 16% and 15% (mark 10%). That misses.", "Undoped oxides' gaps, mostly optical ones, in HSE06, the dielectric-dependent hybrid, r²SCAN+rVV10, PBEsol and the LDA: 18 values are off by a mean 8%, 6%, 29%, 42% and 40%, or with signs −2.6%, 3.0%, −29%, −42% and −40% (mark 10%); 11 changes are off by 38%, 20%, 38%, 48% and 43% of their mean size (mark 50%); the sign is right in 10, 11, 10, 9 and 10 of 11 (mark 80%). That passes.", "A ferroelectric cell's permittivity is that of one frozen domain. So a dopant or strain that makes it more polar can lower it here, and yet raise it at room temperature, by bringing the Curie point nearer. No such permittivity has a check against measurements.", "A finer k-mesh moved a soft mode's force constant by up to 0.1 eV/Å² in rutile, anatase and SrTiO₃, which is about 3% of a permittivity of 100, and 30% of one of 1,000. Equivalent axes can differ by as much. Four cases were repeated whole on finer meshes, which moved their gaps by under 1%.", "In the first 63 repeats in Quantum ESPRESSO, with other potentials, PBEsol's 1/ε differed by a median 3%. Soft crystals differed more: KTaO₃'s permittivity was about 330 here and 2,500 there, and BaO's 109 and 75.", "A doped cell is one arrangement, and not an average over them. So the arrangement, and the cell's shape, can decide the sign of a change, and of a trend with the share.", "The learned potential slightly favours polar forms. Of the first 135 cells that were searched again from another seed, two ended lower, by 1 and 4 meV per formula unit. "], "doubts": ["Some of these results are doubtful; see the notes after them."], "static_permittivity_along_a_b_c": {"r²SCAN+rVV10": [39.5, 39.5, 25.4], "PBEsol": [42.8, 42.8, 26.5], "LDA": [48.0, 34.7, 24.9]}, "mean_static_permittivity": {"r²SCAN+rVV10": 34.8, "PBEsol": 37.4, "LDA": 35.9}, "principal_static_permittivities": {"r²SCAN+rVV10": [22.6, 36.8, 45.1], "PBEsol": [23.4, 39.0, 49.7], "LDA": [24.8, 34.7, 48.1]}, "optical_permittivity_along_a_b_c": {"PBEsol on the r²SCAN+rVV10 structure": [5.98, 5.98, 5.5], "PBEsol": [5.95, 5.95, 5.49], "LDA": [6.25, 6.34, 5.95]}, "along each form's most polarisable axis (b in r²SCAN+rVV10 and PBEsol, by PBEsol's values; a in the LDA)": {"static_permittivity's_numerical_range": {"r²SCAN+rVV10": [38.7, 40.5], "PBEsol": [41.8, 44.1], "LDA": [46.9, 49.2]}, "permittivity_between_fields_of_±1_MV_per_cm": {"r²SCAN+rVV10": 39.4, "PBEsol": 43.0, "LDA": 47.5}, "polarisation_gained_in_each_field_uC_per_cm2": {"r²SCAN+rVV10": [3.49, 3.31], "PBEsol": [3.96, 3.47], "LDA": [4.26, 3.97]}, "energy_stored_in_each_field_J_per_cm3": {"r²SCAN+rVV10": [1.76, 1.64], "PBEsol": [2.01, 1.7], "LDA": [2.12, 1.95]}}, "soft_mode_along_a_b_c_per_cm": {"r²SCAN+rVV10": [115, 115, 254], "PBEsol": [106, 106, 246], "LDA": [119, 222, 249]}, "its_share_of_the_ions'_permittivity": {"r²SCAN+rVV10": [0.1, 0.1, 0.32], "PBEsol": [0.13, 0.13, 0.29], "LDA": [0.2, 0.15, 0.16]}, "the_cell's_lowest_and_highest_optical_vibration_per_cm": {"PBEsol": [47, 913]}, "gap_eV": {"r²SCAN+rVV10": 1.89, "PBEsol": 1.54, "LDA": 1.4, "HSE06": 2.8, "dielectric-dependent hybrid": 2.91}, "dielectric-dependent_hybrid's_share_of_exact_exchange": 0.172, "space_group": {"r²SCAN+rVV10": "P2, whose arrangement is itself polar", "PBEsol": "P2, whose arrangement is itself polar", "LDA": "P1, with a polar distortion"}, "a_b_c_A": {"r²SCAN+rVV10": [3.803, 3.803, 10.823], "PBEsol": [3.812, 3.812, 10.802], "LDA": [3.766, 3.742, 10.554]}, "angles_deg": {"r²SCAN+rVV10": [88.7, 91.3, 90.1], "PBEsol": [89.4, 90.6, 90.0], "LDA": [91.2, 88.2, 89.7]}, "volume_per_formula_unit_A3": {"r²SCAN+rVV10": 39.12, "PBEsol": 39.23, "LDA": 37.16}, "mean_polar_shift_of_Ti_along_a_b_c_A": {"r²SCAN+rVV10": [0.006, 0.006, 0.0], "PBEsol": [0.01, 0.01, 0.0], "LDA": [0.008, 0.004, 0.092]}, "polarisation_of_the_ions'_shifts_by_formal_charges_uC_per_cm2": {"r²SCAN+rVV10": 3.4, "PBEsol": 4.8, "LDA": 11.1}, "what_explains_them_in_r²SCAN+rVV10": {"by_element": {"Ti": {"mean_bond_A": 1.917, "shortest_bond_A": 1.746, "coordination": 5.3, "largest_shift_A": 0.29, "mean_PBEsol_born_charge_along_a_b_c_e": [6.06, 6.06, 5.18]}, "Ta": {"mean_bond_A": 1.972, "shortest_bond_A": 1.896, "coordination": 5.9, "largest_shift_A": 0.28, "mean_PBEsol_born_charge_along_a_b_c_e": [7.56, 7.56, 6.9]}, "Pb": {"mean_bond_A": 2.495, "shortest_bond_A": 2.438, "coordination": 5.9, "largest_shift_A": 0.07, "mean_PBEsol_born_charge_along_a_b_c_e": [3.09, 3.09, 3.8]}, "O": {"largest_shift_A": 0.83, "mean_PBEsol_born_charge_along_a_b_c_e": [-3.03, -3.03, -2.72]}}, "framework's_bonds": {"ideal": 48, "lost": 2, "new": 0}, "valence_edge": {"over_the_mean_potential_at_the_oxygen_cores_eV": 123.11, "elements'_shares": {"O": 0.75, "Pb": 0.21}}, "conduction_edge": {"over_the_mean_potential_at_the_oxygen_cores_eV": 125.0, "elements'_shares": {"Ti": 0.93}}}, "changes": {"from": "anatase TiO₂, stress-free", "1000 over the mean static permittivity": {"r²SCAN+rVV10": 7.7, "PBEsol": 7.4, "LDA": 5.5, "methods_agree_on_the_sign": "yes"}, "the permittivity between fields of ±1 MV/cm along the most polarisable axis": {"r²SCAN+rVV10": -17.9, "PBEsol": -19.6, "LDA": -5.6, "methods_agree_on_the_sign": "yes"}, "the gap, in eV": {"r²SCAN+rVV10": -0.66, "PBEsol": -0.6, "LDA": -0.71, "HSE06": -0.89, "dielectric-dependent hybrid": -0.59, "methods_agree_on_the_sign": "yes"}}, "r²SCAN+rVV10_structure": {"cell_A": [[3.799, 3.798, -0.004], [3.807, -3.808, -0.099], [0.109, -0.12, -10.821]], "fractional_positions": {"Ti": "0.0219 0.4913 0.5242; 0.2280 0.2500 0.2500; 0.0219 0.0087 0.9758; 0.2313 0.7500 0.7500; 0.7514 0.2500 0.7500", "Ta": "0.5108 0.0003 0.5254; 0.5108 0.4997 0.9746", "Pb": "0.7365 0.7500 0.2500", "O": "0.0329 0.4522 0.3395; 0.9954 0.5048 0.7135; 0.9954 0.9952 0.7865; 0.4360 0.0514 0.3449; 0.2707 0.2172 0.9684; 0.2707 0.2828 0.5316; 0.5052 0.9960 0.7135; 0.0329 0.0478 0.1605; 0.2385 0.7701 0.5659; 0.2385 0.7299 0.9341; 0.5052 0.5040 0.7865; 0.7646 0.2504 0.5659; 0.7505 0.7411 0.0165; 0.7505 0.7589 0.4835; 0.7646 0.2496 0.9341; 0.4360 0.4486 0.1551"}}, "notes_on_the_results": {"doubts": ["The anatase cell ends in another form in the LDA than in r²SCAN+rVV10 and PBEsol, so their values are for different structures, in which some distances differ by about 0.9 Å or more, even at one volume.", "The functionals differ more than twofold on the polarisation of its ions' shifts, so their static permittivities are for different states.", "In the LDA the cell is polar, so its permittivity may be a frozen ferroelectric's, and far from that at room temperature."]}, "run_times": ["a search with the learned potential PET-MAD (24 atoms): 207 s on 16 vCPUs (AMD EPYC).", "a search with the learned potential PET-MAD (24 atoms): 263 s on 32 vCPUs (AMD EPYC).", "PBEsol relaxation in VASP, 9 runs (24 atoms): 224 to 947 s each on 16 vCPUs (AMD EPYC, Intel Xeon).", "PBEsol forces on displaced atoms in VASP, 9 runs (24 atoms): 840 to 2,151 s each on 16 vCPUs (AMD EPYC, Intel Xeon).", "r²SCAN+rVV10 relaxation in VASP, 5 runs (24 atoms): 681 to 1,209 s each on 16 vCPUs (AMD EPYC, Intel Xeon).", "PBEsol permittivity and Born charges by perturbation theory in VASP, 3 runs (24 atoms): 592 to 1,696 s each on 16 vCPUs (AMD EPYC, Intel Xeon).", "r²SCAN+rVV10 forces on displaced atoms in VASP, 3 runs (24 atoms): 886 to 1,290 s each on 16 vCPUs (AMD EPYC, Intel Xeon).", "LDA relaxation in VASP, 6 runs (24 atoms): 276 to 789 s each on 16 vCPUs (AMD EPYC, Intel Xeon).", "LDA forces on displaced atoms in VASP, 10 runs (24 atoms): 102 to 1,225 s each on 16 vCPUs (AMD EPYC, Intel Xeon).", "r²SCAN+rVV10 relaxation under constant forces in VASP, 5 runs (24 atoms): 860 to 1,319 s each on 16 vCPUs (AMD EPYC, Intel Xeon).", "r²SCAN+rVV10 levels on a fine mesh in VASP (24 atoms): 573 s on 16 vCPUs (AMD EPYC).", "PBEsol relaxation under constant forces in VASP, 2 runs (24 atoms): 222 to 308 s each on 16 vCPUs (AMD EPYC, Intel Xeon).", "PBEsol levels on a fine mesh in VASP, 2 runs (24 atoms): 524 to 663 s each on 16 vCPUs (AMD EPYC).", "LDA permittivity and Born charges by perturbation theory in VASP (24 atoms): 1,496 s on 16 vCPUs (AMD EPYC).", "LDA relaxation under constant forces in VASP, 2 runs (24 atoms): 200 to 230 s each on 16 vCPUs (AMD EPYC).", "LDA levels on a fine mesh in VASP (24 atoms): 485 s on 16 vCPUs (AMD EPYC).", "HSE06 single point in VASP (24 atoms): 1,936 s on 32 vCPUs (AMD EPYC).", "dielectric-dependent hybrid single point in VASP (24 atoms): 975 s on 32 vCPUs (AMD EPYC)."]}